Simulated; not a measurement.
{"formula": "Tl2Se3", "space_group": "C2/c", "property": "phonon spectrum", "method": {"name": "harmonic phonons by finite displacements in r²SCAN+rVV10", "program": "Our DFT code for the forces and phonopy 4.13 for the interpolation, with our own scripts for the force constants and sums", "known_error": "In our tests of r²SCAN, 11 of 136 crystals with a measured structure had an imaginary mode, and in 7 crystals whose lowest mode was at 20i to 73i cm⁻¹, VASP's lay within 9 cm⁻¹ of it."}, "notes": ["The force constants are from frozen waves at 6 distinct wavevectors, on a superlattice that is at least 12 Å across.", "The LO–TO splitting is from Born charges and ε∞ found by perturbation theory in our DFT code with r²SCAN.", "The zone's boundary is listed only where a wave doubles the cell.", "The dispersion's lines are in the reciprocal axes of the conventional cell, and run from Γ up to the wave that doubles the primitive cell. A point with * is interpolated, which is least sure for the lowest branches, and can make a real mode imaginary. At ζ = 0 the longitudinal modes have their shift for that direction.", "A negative frequency is an imaginary one.", "Wavevectors q are in the reciprocal axes of the conventional cell.", "The vibrations are calculated without spin–orbit coupling, which can shift them with such heavy atoms.", "The remaining notes are on the crystal's structure and ground state.", "Without spin–orbit coupling, a narrow gap in r²SCAN+rVV10 of a compound of Sb, Te, Hg or Tl can be too wide as well as too narrow."], "caution": "Some of these results are doubtful; see the notes after them.", "values": {"has_imaginary_modes": true, "most_imaginary_frequency_cm-1": -36, "most_imaginary_at": "Γ", "highest_frequency_cm-1": 246, "optical_frequencies_at_gamma_cm-1": [-36, 14, 22, 30, 32, 37, 38, 40, 46, 47, 53, 63, 71, 71, 78, 84, 91, 92, 103, 107, 112, 139, 143, 148, 158, 243, 245], "frequencies_at_zone_boundary_cm-1": {"q = (1/2, 1/2, 1/2)": [-22, 18, 24, 25, 31, 32, 36, 37, 38, 44, 45, 50, 56, 58, 64, 78, 79, 86, 91, 94, 98, 103, 106, 111, 138, 144, 149, 158, 243, 246], "q = (1, 0, 0)": [-22, 7, 18, 23, 24, 27, 28, 39, 41, 43, 50, 53, 55, 55, 55, 76, 78, 79, 88, 88, 94, 103, 112, 114, 139, 140, 154, 157, 245, 246], "q = (1, 0, 1/2)": [-12, -12, 26, 26, 29, 29, 33, 33, 46, 46, 49, 49, 57, 57, 63, 63, 76, 76, 88, 88, 99, 99, 109, 109, 137, 137, 156, 156, 245, 245], "q = (1/2, 1/2, 0)": [-9, -4, 22, 24, 26, 32, 35, 38, 43, 47, 48, 52, 54, 62, 63, 69, 75, 82, 91, 95, 104, 106, 109, 121, 135, 136, 154, 156, 243, 246], "q = (0, 0, 1/2)": [6, 6, 17, 17, 22, 22, 38, 38, 40, 40, 50, 50, 52, 52, 66, 66, 78, 78, 89, 89, 105, 105, 111, 111, 135, 135, 156, 156, 244, 244]}, "dispersion_cm-1": {"(ζ, 0, 0)": {"ζ = 0": [0, 0, 0, 14, 18, 30, 32, 34, 37, 40, 46, 47, 48, 53, 63, 71, 78, 84, 91, 92, 103, 107, 112, 130, 143, 143, 148, 158, 243, 245], "ζ = 1/2*": [9, 11, 20, 21, 26, 29, 33, 33, 39, 43, 47, 48, 49, 52, 61, 70, 75, 80, 89, 94, 98, 108, 113, 117, 137, 146, 154, 157, 244, 245], "ζ = 1": [-22, 7, 18, 23, 24, 27, 28, 39, 41, 43, 50, 53, 55, 55, 55, 76, 78, 79, 88, 88, 94, 103, 112, 114, 139, 140, 154, 157, 245, 246]}, "(0, ζ, 0)": {"ζ = 0": [-36, 0, 0, 0, 14, 22, 32, 32, 37, 38, 42, 46, 47, 53, 63, 71, 78, 84, 91, 92, 103, 105, 112, 116, 139, 144, 148, 158, 243, 245], "ζ = 1/2*": [-22, -8, 20, 26, 28, 30, 33, 41, 44, 45, 46, 55, 55, 56, 64, 75, 81, 85, 91, 95, 98, 104, 105, 113, 138, 146, 150, 154, 243, 246], "ζ = 1": [-22, 7, 18, 23, 24, 27, 28, 39, 41, 43, 50, 53, 55, 55, 55, 76, 78, 79, 88, 88, 94, 103, 112, 114, 139, 140, 154, 157, 245, 246]}, "(0, 0, ζ)": {"ζ = 0": [0, 0, 0, 14, 21, 30, 32, 37, 38, 40, 46, 47, 53, 63, 66, 71, 78, 80, 91, 92, 99, 103, 107, 112, 143, 148, 153, 158, 243, 245], "ζ = 1/4*": [10, 13, 19, 19, 22, 29, 34, 37, 41, 43, 44, 46, 51, 53, 65, 72, 76, 81, 89, 94, 100, 103, 111, 111, 139, 143, 152, 159, 243, 245], "ζ = 1/2": [6, 6, 17, 17, 22, 22, 38, 38, 40, 40, 50, 50, 52, 52, 66, 66, 78, 78, 89, 89, 105, 105, 111, 111, 135, 135, 156, 156, 244, 244]}}, "density_of_states": {"bin_width_cm-1": 20, "percent_of_modes": [6, 18, 20, 10, 12, 11, 4, 9, 0, 0, 0, 0, 7], "percent_imaginary": 3.3}, "mean_frequency_cm-1": null, "zero_point_energy_meV_per_atom": null, "vibrational_entropy_J_per_K_mol_atoms": null, "isochoric_heat_capacity_J_per_K_mol_atoms": null}, "structure": {"cell": {"a": 12.503, "b": 6.338, "c": 7.442, "beta": 110.74}, "sites": [["Tl", "8f", 0.1104, 0.1724, 0.4719], ["Se", "4e", 0, 0.644, 0.25], ["Se", "8f", 0.1869, 0.3373, 0.0648]], "relaxed_in": "r²SCAN+rVV10", "starting_structure": "a calculated one from the Materials Project"}, "ground_state": {"method": "r²SCAN+rVV10", "program": "our DFT code", "energy_above_hull_meV_per_atom": 36, "magnetic_order": "none"}, "notes_on_the_results": {"notes": ["There are imaginary modes at 5 of the 6 wavevectors that were calculated. The lowest calculated mode is 36i cm⁻¹ at Γ. It has 81% of its kinetic energy on Se and 19% on Tl. Se moves furthest. So the crystal would distort at 0 K, unless zero-point motion prevents it. Heat can make such a structure stable, which harmonic phonons can't show.", "The optical frequencies at Γ are without the shift of the longitudinal modes, which takes none above the highest.", "The sums over the modes don't count as values, since they need every mode to be real. With every imaginary mode, which is 3.3% of all, taken as a real one of the same size, the sums over the zone give a mean frequency of 82 cm⁻¹, a zero-point energy of 15.3 meV per atom, and at 298 K an entropy of 55.3 and a heat capacity of 24.5 J/(K·mol of atoms). The lowest gap in the spectrum runs from 161 to 243 cm⁻¹.", "The remaining notes are on the crystal's structure and ground state.", "Learned potentials relaxed some other structures of this formula and put them higher, and DFT didn't calculate them, so one may still be lower."]}, "run_times": {"this_property": ["Our DFT code, r²SCAN+rVV10 single point, 71 runs: from 18 s (10 atoms, 192 k-points) to 69 s (20 atoms, 96 k-points) on 16 vCPUs, summing to 42 min.", "Our DFT code, r²SCAN DFPT permittivity and Born charges with their ground state (10 atoms, 96 k-points, 294-point k-mesh for the density and further k-points of its own for the field's response): 1.8 min on 16 vCPUs (AMD EPYC).", "phonopy, phonon spectrum and thermal properties from given force constants (10 atoms): 4 s on 4 vCPUs (AMD EPYC).", "phonopy, phonon density of states from given force constants (10 atoms): 3 s on 4 vCPUs (AMD EPYC).", "phonopy, phonon dispersion from given force constants (10 atoms): 2 s on 4 vCPUs (AMD EPYC).", "Together these used 12 vCPU-hours."]}}